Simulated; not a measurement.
{"series": "XPS shifts: oxygen vacancies in amorphous InGaZnO₄ of low density (5.24 g/cm³)", "what_changes": "the site", "about": "These values are gathered from the members' own records, and the series may have further members that aren't given here. A pair of members is compared in the methods that have both. The methods disagree on it if two put it in opposite orders, each by more than any stated margin, and it's otherwise too close to tell if one is within that margin. Signs are counted likewise. A percentage is null where the mean size is within the margin. Agreement between methods doesn't show that they're right.", "quantities": [{"quantity": "the change from the perfect film in the mean initial-state shift of the O within 4 Å of the defect at charge 0, in eV", "methods_and_checks": ["Plane-wave PAW DFT in VASP 6.6.1, with the potentials In_d, Ga_d_GW, Zn, O and H, at 450 eV, in a periodic amorphous cell of about 72 metal atoms, made self-consistent at the one k-point (¼, ¼, ¼). Each run begins with a rough one in PBEsol, which in a charged cell gives a BRMIX warning, as it starts from neutral atoms. Every run is a single point at a structure that r²SCAN relaxed in our DFT code, in a cell that a learned potential had quenched. A defect's structure is a minimum from a search about one site. It needn't be the lowest there, nor its charge the stable one. The cell has one defect for about 100 O, and a uniform background cancels any charge. Its O are matched to the perfect film's by the least movement, which also names any vacant site, and a distance from the defect is from the nearest of that site and its H. r²SCAN and LAK are meta-GGAs, and HSE06 is a screened hybrid. A shift is a core electron's binding energy, as XPS sees it, less its element's mean in the perfect cell. An initial-state shift has no hole, and is that of the depth of r²SCAN's 1s level, for the metals too. A shift with the hole comes from the cost in total energy of taking an electron from one atom's O 1s, In 3d, Ga 2p or Zn 2p shell and out of the cell, while the valence electrons relax, without spin, and the atoms and the other core electrons are held. That cost less the 1s level's depth is set against its mean over eight O, or two atoms of that metal, drawn at random from the perfect cell, and the difference is added to the initial-state shift. A defect's cell is aligned with the perfect one on the levels of the half of the atoms that lie furthest from the defect. The atoms described are any hydroxyl's O, the nearest metal to any H on metal and, where electrons are trapped, the nearby metal or pair of metals whose spheres gain most s electrons in r²SCAN. Beside an H, those must also match the metals that hold the electrons in our DFT code. If that leaves no O or no metal, the most changed one is added, which is that within 4 Å whose 1s level the defect moves most, up or down. In, Ga and Zn count as bonded to O within 2.65, 2.35 and 2.5 Å, and to H within 2.45, 2.2 and 2.25, and H to O within 1.3. An initial-state shift can have the wrong sign beside a defect: in our first 450 or so defects, r²SCAN's hole added 0.4 to 1.0 eV at a hydroxyl, and took 0.3 to 1.0 eV from a metal with trapped electrons, 0.2 ± 0.1 from a hydride's metal and 0.1 ± 0.2 from an O beside a vacancy. Beside a charged defect that was alone, with no free carriers, the shifts would be roughly 0.2 eV higher for each positive charge and lower for each negative one, which can be 100% of them, and that isn't added. The few drawn atoms leave the zero of the shifts with a hole unsure by about 0.04 eV, or 8% of a shift of 0.5 eV. In five defects' cells, a cutoff of 600 eV or four k-points moved r²SCAN's shifts by at most 0.01 eV, or 2% of their mean size. Between gases, such shifts were within about 5% of those of PySCF with all electrons, though each metal had only two or three gases. No larger cell was tried, and no second code has repeated a film. Against hydroxyls' measured O 1s shifts in eight crystalline hydroxides and oxyhydroxides, r²SCAN's were 14% (0.16 eV) off on average, mostly too small, which passes our bar of 25%. LAK's and HSE06's were 12% off. In amorphous InGaZnO₄, ZnGa₂O₄ and ZnAl₂O₄, seven separations of O 1s from a metal's line, less the same in that metal's own oxide, were 92% (0.23 eV) off in r²SCAN, which misses that bar, though the sources themselves scatter by 0.1 to 0.3 eV. The shifts of metal–metal bonds in GaSe and InSe had the right sign and were 33% too small, but are too few for a test. No shift at a vacancy or a hydride was checked."], "members": [{"member": "cell 1, site 110", "r²SCAN": -0.05}, {"member": "cell 1, site 125", "r²SCAN": -0.05}, {"member": "cell 1, site 128", "r²SCAN": 0.01}, {"member": "cell 1, site 167", "r²SCAN": -0.2}, {"member": "cell 2, site 101", "r²SCAN": 0.05}, {"member": "cell 2, site 117", "r²SCAN": 0.0}, {"member": "cell 2, site 87", "r²SCAN": 0.07}, {"member": "cell 2, site 98", "r²SCAN": 0.05}, {"member": "cell 3, site 140", "r²SCAN": 0.05}, {"member": "cell 3, site 144", "note": "Its form lies over another that a wider search found at its site.", "r²SCAN": -0.18}, {"member": "cell 3, site 144, from a later search", "note": "Its form leaves a lasting rearrangement of the film.", "r²SCAN": -0.24}, {"member": "cell 3, site 156", "r²SCAN": 0.08}, {"member": "cell 3, site 79", "r²SCAN": -0.06}, {"member": "cell 4, site 124", "r²SCAN": 0.01}, {"member": "cell 4, site 157", "r²SCAN": 0.02}, {"member": "cell 4, site 93", "r²SCAN": 0.04}, {"member": "cell 4, site 95", "r²SCAN": -0.03}, {"member": "cell 5, site 109", "r²SCAN": 0.1}, {"member": "cell 5, site 151", "note": "Its form leaves a lasting rearrangement of the film.", "r²SCAN": -0.22}, {"member": "cell 5, site 92", "r²SCAN": 0.0}, {"member": "cell 5, site 98", "note": "Its form relaxes to another structure in HSE06.", "r²SCAN": -0.02}, {"member": "cell 6, site 143", "r²SCAN": 0.05}, {"member": "cell 6, site 159", "r²SCAN": 0.14}, {"member": "cell 6, site 162", "r²SCAN": 0.11}, {"member": "cell 6, site 94"}, {"member": "cell 7, site 102", "r²SCAN": -0.16}, {"member": "cell 7, site 142", "r²SCAN": -0.19}, {"member": "cell 7, site 163", "r²SCAN": 0.07}, {"member": "cell 7, site 77"}, {"member": "cell 8, site 117", "r²SCAN": 0.05}, {"member": "cell 8, site 141", "r²SCAN": 0.03}, {"member": "cell 8, site 75", "r²SCAN": -0.04}, {"member": "cell 8, site 78", "note": "Its form leaves a lasting rearrangement of the film.", "r²SCAN": 0.04}]}, {"quantity": "the change from the perfect film in the number of the cell's O with an initial-state shift of over +0.8 eV at charge 0", "methods_and_checks": ["Plane-wave PAW DFT in VASP 6.6.1, with the potentials In_d, Ga_d_GW, Zn, O and H, at 450 eV, in a periodic amorphous cell of about 72 metal atoms, made self-consistent at the one k-point (¼, ¼, ¼). Each run begins with a rough one in PBEsol, which in a charged cell gives a BRMIX warning, as it starts from neutral atoms. Every run is a single point at a structure that r²SCAN relaxed in our DFT code, in a cell that a learned potential had quenched. A defect's structure is a minimum from a search about one site. It needn't be the lowest there, nor its charge the stable one. The cell has one defect for about 100 O, and a uniform background cancels any charge. Its O are matched to the perfect film's by the least movement, which also names any vacant site, and a distance from the defect is from the nearest of that site and its H. r²SCAN and LAK are meta-GGAs, and HSE06 is a screened hybrid. A shift is a core electron's binding energy, as XPS sees it, less its element's mean in the perfect cell. An initial-state shift has no hole, and is that of the depth of r²SCAN's 1s level, for the metals too. A shift with the hole comes from the cost in total energy of taking an electron from one atom's O 1s, In 3d, Ga 2p or Zn 2p shell and out of the cell, while the valence electrons relax, without spin, and the atoms and the other core electrons are held. That cost less the 1s level's depth is set against its mean over eight O, or two atoms of that metal, drawn at random from the perfect cell, and the difference is added to the initial-state shift. A defect's cell is aligned with the perfect one on the levels of the half of the atoms that lie furthest from the defect. The atoms described are any hydroxyl's O, the nearest metal to any H on metal and, where electrons are trapped, the nearby metal or pair of metals whose spheres gain most s electrons in r²SCAN. Beside an H, those must also match the metals that hold the electrons in our DFT code. If that leaves no O or no metal, the most changed one is added, which is that within 4 Å whose 1s level the defect moves most, up or down. In, Ga and Zn count as bonded to O within 2.65, 2.35 and 2.5 Å, and to H within 2.45, 2.2 and 2.25, and H to O within 1.3. An initial-state shift can have the wrong sign beside a defect: in our first 450 or so defects, r²SCAN's hole added 0.4 to 1.0 eV at a hydroxyl, and took 0.3 to 1.0 eV from a metal with trapped electrons, 0.2 ± 0.1 from a hydride's metal and 0.1 ± 0.2 from an O beside a vacancy. Beside a charged defect that was alone, with no free carriers, the shifts would be roughly 0.2 eV higher for each positive charge and lower for each negative one, which can be 100% of them, and that isn't added. The few drawn atoms leave the zero of the shifts with a hole unsure by about 0.04 eV, or 8% of a shift of 0.5 eV. In five defects' cells, a cutoff of 600 eV or four k-points moved r²SCAN's shifts by at most 0.01 eV, or 2% of their mean size. Between gases, such shifts were within about 5% of those of PySCF with all electrons, though each metal had only two or three gases. No larger cell was tried, and no second code has repeated a film. Against hydroxyls' measured O 1s shifts in eight crystalline hydroxides and oxyhydroxides, r²SCAN's were 14% (0.16 eV) off on average, mostly too small, which passes our bar of 25%. LAK's and HSE06's were 12% off. In amorphous InGaZnO₄, ZnGa₂O₄ and ZnAl₂O₄, seven separations of O 1s from a metal's line, less the same in that metal's own oxide, were 92% (0.23 eV) off in r²SCAN, which misses that bar, though the sources themselves scatter by 0.1 to 0.3 eV. The shifts of metal–metal bonds in GaSe and InSe had the right sign and were 33% too small, but are too few for a test. No shift at a vacancy or a hydride was checked."], "members": [{"member": "cell 1, site 110", "r²SCAN": 0.0}, {"member": "cell 1, site 125", "r²SCAN": 0.0}, {"member": "cell 1, site 128", "r²SCAN": 0.0}, {"member": "cell 1, site 167", "r²SCAN": 0.0}, {"member": "cell 2, site 101", "r²SCAN": 3.0}, {"member": "cell 2, site 117", "r²SCAN": 0.0}, {"member": "cell 2, site 87", "r²SCAN": 0.0}, {"member": "cell 2, site 98", "r²SCAN": 0.0}, {"member": "cell 3, site 140", "r²SCAN": -1.0}, {"member": "cell 3, site 144", "note": "Its form lies over another that a wider search found at its site.", "r²SCAN": 1.0}, {"member": "cell 3, site 144, from a later search", "note": "Its form leaves a lasting rearrangement of the film.", "r²SCAN": 1.0}, {"member": "cell 3, site 156", "r²SCAN": 2.0}, {"member": "cell 3, site 79", "r²SCAN": -2.0}, {"member": "cell 4, site 124", "r²SCAN": 3.0}, {"member": "cell 4, site 157", "r²SCAN": 0.0}, {"member": "cell 4, site 93", "r²SCAN": 2.0}, {"member": "cell 4, site 95", "r²SCAN": 2.0}, {"member": "cell 5, site 109", "r²SCAN": 3.0}, {"member": "cell 5, site 151", "note": "Its form leaves a lasting rearrangement of the film.", "r²SCAN": 1.0}, {"member": "cell 5, site 92", "r²SCAN": 0.0}, {"member": "cell 5, site 98", "note": "Its form relaxes to another structure in HSE06.", "r²SCAN": 0.0}, {"member": "cell 6, site 143", "r²SCAN": 0.0}, {"member": "cell 6, site 159", "r²SCAN": -1.0}, {"member": "cell 6, site 162", "r²SCAN": 1.0}, {"member": "cell 6, site 94", "r²SCAN": -1.0}, {"member": "cell 7, site 102", "r²SCAN": 1.0}, {"member": "cell 7, site 142", "r²SCAN": 0.0}, {"member": "cell 7, site 163", "r²SCAN": 0.0}, {"member": "cell 7, site 77", "r²SCAN": 1.0}, {"member": "cell 8, site 117", "r²SCAN": 0.0}, {"member": "cell 8, site 141", "r²SCAN": 0.0}, {"member": "cell 8, site 75", "r²SCAN": 1.0}, {"member": "cell 8, site 78", "note": "Its form leaves a lasting rearrangement of the film.", "r²SCAN": 1.0}]}, {"quantity": "the change from the perfect film in the mean initial-state shift of the O within 4 Å of the defect at charge +2, in eV", "methods_and_checks": ["Plane-wave PAW DFT in VASP 6.6.1, with the potentials In_d, Ga_d_GW, Zn, O and H, at 450 eV, in a periodic amorphous cell of about 72 metal atoms, made self-consistent at the one k-point (¼, ¼, ¼). Each run begins with a rough one in PBEsol, which in a charged cell gives a BRMIX warning, as it starts from neutral atoms. Every run is a single point at a structure that r²SCAN relaxed in our DFT code, in a cell that a learned potential had quenched. A defect's structure is a minimum from a search about one site. It needn't be the lowest there, nor its charge the stable one. The cell has one defect for about 100 O, and a uniform background cancels any charge. Its O are matched to the perfect film's by the least movement, which also names any vacant site, and a distance from the defect is from the nearest of that site and its H. r²SCAN and LAK are meta-GGAs, and HSE06 is a screened hybrid. A shift is a core electron's binding energy, as XPS sees it, less its element's mean in the perfect cell. An initial-state shift has no hole, and is that of the depth of r²SCAN's 1s level, for the metals too. A shift with the hole comes from the cost in total energy of taking an electron from one atom's O 1s, In 3d, Ga 2p or Zn 2p shell and out of the cell, while the valence electrons relax, without spin, and the atoms and the other core electrons are held. That cost less the 1s level's depth is set against its mean over eight O, or two atoms of that metal, drawn at random from the perfect cell, and the difference is added to the initial-state shift. A defect's cell is aligned with the perfect one on the levels of the half of the atoms that lie furthest from the defect. The atoms described are any hydroxyl's O, the nearest metal to any H on metal and, where electrons are trapped, the nearby metal or pair of metals whose spheres gain most s electrons in r²SCAN. Beside an H, those must also match the metals that hold the electrons in our DFT code. If that leaves no O or no metal, the most changed one is added, which is that within 4 Å whose 1s level the defect moves most, up or down. In, Ga and Zn count as bonded to O within 2.65, 2.35 and 2.5 Å, and to H within 2.45, 2.2 and 2.25, and H to O within 1.3. An initial-state shift can have the wrong sign beside a defect: in our first 450 or so defects, r²SCAN's hole added 0.4 to 1.0 eV at a hydroxyl, and took 0.3 to 1.0 eV from a metal with trapped electrons, 0.2 ± 0.1 from a hydride's metal and 0.1 ± 0.2 from an O beside a vacancy. Beside a charged defect that was alone, with no free carriers, the shifts would be roughly 0.2 eV higher for each positive charge and lower for each negative one, which can be 100% of them, and that isn't added. The few drawn atoms leave the zero of the shifts with a hole unsure by about 0.04 eV, or 8% of a shift of 0.5 eV. In five defects' cells, a cutoff of 600 eV or four k-points moved r²SCAN's shifts by at most 0.01 eV, or 2% of their mean size. Between gases, such shifts were within about 5% of those of PySCF with all electrons, though each metal had only two or three gases. No larger cell was tried, and no second code has repeated a film. Against hydroxyls' measured O 1s shifts in eight crystalline hydroxides and oxyhydroxides, r²SCAN's were 14% (0.16 eV) off on average, mostly too small, which passes our bar of 25%. LAK's and HSE06's were 12% off. In amorphous InGaZnO₄, ZnGa₂O₄ and ZnAl₂O₄, seven separations of O 1s from a metal's line, less the same in that metal's own oxide, were 92% (0.23 eV) off in r²SCAN, which misses that bar, though the sources themselves scatter by 0.1 to 0.3 eV. The shifts of metal–metal bonds in GaSe and InSe had the right sign and were 33% too small, but are too few for a test. No shift at a vacancy or a hydride was checked."], "members": [{"member": "cell 1, site 110", "note": "Its form leaves a lasting rearrangement of the film.", "r²SCAN": 0.2}, {"member": "cell 1, site 125", "note": "Its form leaves a lasting rearrangement of the film.", "r²SCAN": 0.41}, {"member": "cell 1, site 128", "note": "Its form lies over another that a wider search found at its site.", "r²SCAN": 0.29}, {"note": "Its form leaves a lasting rearrangement of the film.", "r²SCAN": 0.08}, {"member": "cell 1, site 167", "r²SCAN": 0.18}, {"member": "cell 2, site 101", "note": "Its form leaves a lasting rearrangement of the film. Its form lies over another that a wider search found at its site.", "r²SCAN": 0.25}, {"member": "cell 2, site 101, from a later search", "r²SCAN": 0.24}, {"member": "cell 2, site 117", "note": "Its form leaves a lasting rearrangement of the film.", "r²SCAN": 0.23}, {"member": "cell 2, site 87", "note": "Its form leaves a lasting rearrangement of the film.", "r²SCAN": 0.4}, {"member": "cell 2, site 98", "note": "Its form leaves a lasting rearrangement of the film.", "r²SCAN": 0.25}, {"member": "cell 3, site 140", "note": "Its form leaves a lasting rearrangement of the film.", "r²SCAN": 0.1}, {"member": "cell 3, site 144"}, {"member": "cell 3, site 156", "note": "Its form leaves a lasting rearrangement of the film.", "r²SCAN": 0.15}, {"member": "cell 3, site 79", "note": "Its form leaves a lasting rearrangement of the film.", "r²SCAN": 0.02}, {"member": "cell 4, site 124", "r²SCAN": 0.07}, {"member": "cell 4, site 157", "note": "Its form leaves a lasting rearrangement of the film.", "r²SCAN": 0.06}, {"member": "cell 4, site 93", "note": "Its form leaves a lasting rearrangement of the film.", "r²SCAN": 0.09}, {"member": "cell 4, site 95"}, {"member": "cell 5, site 109", "note": "Its form leaves a lasting rearrangement of the film. Its form relaxes to another structure in HSE06.", "r²SCAN": -0.3}, {"member": "cell 5, site 151", "note": "Its form leaves a lasting rearrangement of the film.", "r²SCAN": 0.0}, {"member": "cell 5, site 92"}, {"member": "cell 5, site 98", "r²SCAN": 0.22}, {"member": "cell 6, site 143", "note": "Its form leaves a lasting rearrangement of the film.", "r²SCAN": 0.26}, {"member": "cell 6, site 159", "r²SCAN": 0.58}, {"member": "cell 6, site 162", "note": "Its form lies over another that a wider search found at its site.", "r²SCAN": 0.49}, {"member": "cell 6, site 94", "r²SCAN": 0.28}, {"member": "cell 7, site 102", "note": "Its form leaves a lasting rearrangement of the film. Its form lies over another that a wider search found at its site.", "r²SCAN": 0.09}, {"member": "cell 7, site 102, from a later search", "note": "Its form leaves a lasting rearrangement of the film."}, {"member": "cell 7, site 142", "note": "Its form leaves a lasting rearrangement of the film.", "r²SCAN": 0.06}, {"member": "cell 7, site 163", "r²SCAN": 0.17}, {"member": "cell 7, site 77", "note": "Its form leaves a lasting rearrangement of the film. Its form relaxes to another structure in HSE06.", "r²SCAN": -0.02}, {"member": "cell 8, site 117", "r²SCAN": 0.41}, {"member": "cell 8, site 141", "r²SCAN": 0.21}, {"member": "cell 8, site 75", "r²SCAN": 0.4}, {"member": "cell 8, site 78", "note": "Its form leaves a lasting rearrangement of the film.", "r²SCAN": 0.38}]}, {"quantity": "the change from the perfect film in the number of the cell's O with an initial-state shift of over +0.8 eV at charge +2", "methods_and_checks": ["Plane-wave PAW DFT in VASP 6.6.1, with the potentials In_d, Ga_d_GW, Zn, O and H, at 450 eV, in a periodic amorphous cell of about 72 metal atoms, made self-consistent at the one k-point (¼, ¼, ¼). Each run begins with a rough one in PBEsol, which in a charged cell gives a BRMIX warning, as it starts from neutral atoms. Every run is a single point at a structure that r²SCAN relaxed in our DFT code, in a cell that a learned potential had quenched. A defect's structure is a minimum from a search about one site. It needn't be the lowest there, nor its charge the stable one. The cell has one defect for about 100 O, and a uniform background cancels any charge. Its O are matched to the perfect film's by the least movement, which also names any vacant site, and a distance from the defect is from the nearest of that site and its H. r²SCAN and LAK are meta-GGAs, and HSE06 is a screened hybrid. A shift is a core electron's binding energy, as XPS sees it, less its element's mean in the perfect cell. An initial-state shift has no hole, and is that of the depth of r²SCAN's 1s level, for the metals too. A shift with the hole comes from the cost in total energy of taking an electron from one atom's O 1s, In 3d, Ga 2p or Zn 2p shell and out of the cell, while the valence electrons relax, without spin, and the atoms and the other core electrons are held. That cost less the 1s level's depth is set against its mean over eight O, or two atoms of that metal, drawn at random from the perfect cell, and the difference is added to the initial-state shift. A defect's cell is aligned with the perfect one on the levels of the half of the atoms that lie furthest from the defect. The atoms described are any hydroxyl's O, the nearest metal to any H on metal and, where electrons are trapped, the nearby metal or pair of metals whose spheres gain most s electrons in r²SCAN. Beside an H, those must also match the metals that hold the electrons in our DFT code. If that leaves no O or no metal, the most changed one is added, which is that within 4 Å whose 1s level the defect moves most, up or down. In, Ga and Zn count as bonded to O within 2.65, 2.35 and 2.5 Å, and to H within 2.45, 2.2 and 2.25, and H to O within 1.3. An initial-state shift can have the wrong sign beside a defect: in our first 450 or so defects, r²SCAN's hole added 0.4 to 1.0 eV at a hydroxyl, and took 0.3 to 1.0 eV from a metal with trapped electrons, 0.2 ± 0.1 from a hydride's metal and 0.1 ± 0.2 from an O beside a vacancy. Beside a charged defect that was alone, with no free carriers, the shifts would be roughly 0.2 eV higher for each positive charge and lower for each negative one, which can be 100% of them, and that isn't added. The few drawn atoms leave the zero of the shifts with a hole unsure by about 0.04 eV, or 8% of a shift of 0.5 eV. In five defects' cells, a cutoff of 600 eV or four k-points moved r²SCAN's shifts by at most 0.01 eV, or 2% of their mean size. Between gases, such shifts were within about 5% of those of PySCF with all electrons, though each metal had only two or three gases. No larger cell was tried, and no second code has repeated a film. Against hydroxyls' measured O 1s shifts in eight crystalline hydroxides and oxyhydroxides, r²SCAN's were 14% (0.16 eV) off on average, mostly too small, which passes our bar of 25%. LAK's and HSE06's were 12% off. In amorphous InGaZnO₄, ZnGa₂O₄ and ZnAl₂O₄, seven separations of O 1s from a metal's line, less the same in that metal's own oxide, were 92% (0.23 eV) off in r²SCAN, which misses that bar, though the sources themselves scatter by 0.1 to 0.3 eV. The shifts of metal–metal bonds in GaSe and InSe had the right sign and were 33% too small, but are too few for a test. No shift at a vacancy or a hydride was checked."], "members": [{"member": "cell 1, site 110", "note": "Its form leaves a lasting rearrangement of the film.", "r²SCAN": 1.0}, {"member": "cell 1, site 125", "note": "Its form leaves a lasting rearrangement of the film.", "r²SCAN": 3.0}, {"member": "cell 1, site 128", "note": "Its form lies over another that a wider search found at its site.", "r²SCAN": 2.0}, {"note": "Its form leaves a lasting rearrangement of the film.", "r²SCAN": 0.0}, {"member": "cell 1, site 167", "r²SCAN": 3.0}, {"member": "cell 2, site 101", "note": "Its form leaves a lasting rearrangement of the film. Its form lies over another that a wider search found at its site.", "r²SCAN": 3.0}, {"member": "cell 2, site 101, from a later search", "r²SCAN": 2.0}, {"member": "cell 2, site 117", "note": "Its form leaves a lasting rearrangement of the film.", "r²SCAN": 4.0}, {"member": "cell 2, site 87", "note": "Its form leaves a lasting rearrangement of the film.", "r²SCAN": 1.0}, {"member": "cell 2, site 98", "note": "Its form leaves a lasting rearrangement of the film.", "r²SCAN": 3.0}, {"member": "cell 3, site 140", "note": "Its form leaves a lasting rearrangement of the film.", "r²SCAN": 2.0}, {"member": "cell 3, site 144", "r²SCAN": 2.0}, {"member": "cell 3, site 156", "note": "Its form leaves a lasting rearrangement of the film.", "r²SCAN": 3.0}, {"member": "cell 3, site 79", "note": "Its form leaves a lasting rearrangement of the film.", "r²SCAN": 2.0}, {"member": "cell 4, site 124", "r²SCAN": 3.0}, {"member": "cell 4, site 157", "note": "Its form leaves a lasting rearrangement of the film.", "r²SCAN": 1.0}, {"member": "cell 4, site 93", "note": "Its form leaves a lasting rearrangement of the film.", "r²SCAN": 2.0}, {"member": "cell 4, site 95", "r²SCAN": 5.0}, {"member": "cell 5, site 109", "note": "Its form leaves a lasting rearrangement of the film. Its form relaxes to another structure in HSE06.", "r²SCAN": 0.0}, {"member": "cell 5, site 151", "note": "Its form leaves a lasting rearrangement of the film.", "r²SCAN": 2.0}, {"member": "cell 5, site 92", "r²SCAN": 4.0}, {"member": "cell 5, site 98", "r²SCAN": 2.0}, {"member": "cell 6, site 143", "note": "Its form leaves a lasting rearrangement of the film.", "r²SCAN": 0.0}, {"member": "cell 6, site 159", "r²SCAN": 2.0}, {"member": "cell 6, site 162", "note": "Its form lies over another that a wider search found at its site.", "r²SCAN": 6.0}, {"member": "cell 6, site 94", "r²SCAN": 1.0}, {"member": "cell 7, site 102", "note": "Its form leaves a lasting rearrangement of the film. Its form lies over another that a wider search found at its site.", "r²SCAN": 0.0}, {"member": "cell 7, site 102, from a later search", "note": "Its form leaves a lasting rearrangement of the film.", "r²SCAN": 2.0}, {"member": "cell 7, site 142", "note": "Its form leaves a lasting rearrangement of the film.", "r²SCAN": 0.0}, {"member": "cell 7, site 163", "r²SCAN": 1.0}, {"member": "cell 7, site 77", "note": "Its form leaves a lasting rearrangement of the film. Its form relaxes to another structure in HSE06.", "r²SCAN": 2.0}, {"member": "cell 8, site 117", "r²SCAN": 4.0}, {"member": "cell 8, site 141", "r²SCAN": 3.0}, {"member": "cell 8, site 75", "r²SCAN": 1.0}, {"member": "cell 8, site 78", "note": "Its form leaves a lasting rearrangement of the film.", "r²SCAN": 1.0}]}, {"quantity": "the Ga 2p shift of a metal with a share of the trapped electrons at charge 0, with the hole, in eV", "methods_and_checks": ["Plane-wave PAW DFT in VASP 6.6.1, with the potentials In_d, Ga_d_GW, Zn, O and H, at 450 eV, in a periodic amorphous cell of about 72 metal atoms, made self-consistent at the one k-point (¼, ¼, ¼). Each run begins with a rough one in PBEsol, which in a charged cell gives a BRMIX warning, as it starts from neutral atoms. Every run is a single point at a structure that r²SCAN relaxed in our DFT code, in a cell that a learned potential had quenched. A defect's structure is a minimum from a search about one site. It needn't be the lowest there, nor its charge the stable one. The cell has one defect for about 100 O, and a uniform background cancels any charge. Its O are matched to the perfect film's by the least movement, which also names any vacant site, and a distance from the defect is from the nearest of that site and its H. r²SCAN and LAK are meta-GGAs, and HSE06 is a screened hybrid. A shift is a core electron's binding energy, as XPS sees it, less its element's mean in the perfect cell. An initial-state shift has no hole, and is that of the depth of r²SCAN's 1s level, for the metals too. A shift with the hole comes from the cost in total energy of taking an electron from one atom's O 1s, In 3d, Ga 2p or Zn 2p shell and out of the cell, while the valence electrons relax, without spin, and the atoms and the other core electrons are held. That cost less the 1s level's depth is set against its mean over eight O, or two atoms of that metal, drawn at random from the perfect cell, and the difference is added to the initial-state shift. A defect's cell is aligned with the perfect one on the levels of the half of the atoms that lie furthest from the defect. The atoms described are any hydroxyl's O, the nearest metal to any H on metal and, where electrons are trapped, the nearby metal or pair of metals whose spheres gain most s electrons in r²SCAN. Beside an H, those must also match the metals that hold the electrons in our DFT code. If that leaves no O or no metal, the most changed one is added, which is that within 4 Å whose 1s level the defect moves most, up or down. In, Ga and Zn count as bonded to O within 2.65, 2.35 and 2.5 Å, and to H within 2.45, 2.2 and 2.25, and H to O within 1.3. An initial-state shift can have the wrong sign beside a defect: in our first 450 or so defects, r²SCAN's hole added 0.4 to 1.0 eV at a hydroxyl, and took 0.3 to 1.0 eV from a metal with trapped electrons, 0.2 ± 0.1 from a hydride's metal and 0.1 ± 0.2 from an O beside a vacancy. Beside a charged defect that was alone, with no free carriers, the shifts would be roughly 0.2 eV higher for each positive charge and lower for each negative one, which can be 100% of them, and that isn't added. The few drawn atoms leave the zero of the shifts with a hole unsure by about 0.04 eV, or 8% of a shift of 0.5 eV. In five defects' cells, a cutoff of 600 eV or four k-points moved r²SCAN's shifts by at most 0.01 eV, or 2% of their mean size. Between gases, such shifts were within about 5% of those of PySCF with all electrons, though each metal had only two or three gases. No larger cell was tried, and no second code has repeated a film. Against hydroxyls' measured O 1s shifts in eight crystalline hydroxides and oxyhydroxides, r²SCAN's were 14% (0.16 eV) off on average, mostly too small, which passes our bar of 25%. LAK's and HSE06's were 12% off. In amorphous InGaZnO₄, ZnGa₂O₄ and ZnAl₂O₄, seven separations of O 1s from a metal's line, less the same in that metal's own oxide, were 92% (0.23 eV) off in r²SCAN, which misses that bar, though the sources themselves scatter by 0.1 to 0.3 eV. The shifts of metal–metal bonds in GaSe and InSe had the right sign and were 33% too small, but are too few for a test. No shift at a vacancy or a hydride was checked."], "members": [{"member": "cell 1, site 110, Ga 29 (3 O)", "HSE06": -0.7}, {"member": "cell 1, site 125, Ga 44 (3 O)", "r²SCAN": -0.19, "LAK": -0.17, "HSE06": -0.26}, {"r²SCAN": -0.59}, {"member": "cell 1, site 167, Ga 38 (3 O)", "r²SCAN": -0.53, "LAK": -0.53}, {"member": "cell 2, site 101, Ga 32 (3 O)", "r²SCAN": -0.4}, {"member": "cell 2, site 98, Ga 44 (3 O)", "r²SCAN": -0.11, "HSE06": -0.09}, {"member": "cell 3, site 140, Ga 34 (3 O)", "HSE06": -0.53}, {"member": "cell 3, site 156, Ga 31 (3 O)", "r²SCAN": -0.35, "LAK": -0.35, "HSE06": -0.41}, {"member": "cell 4, site 93, Ga 26 (3 O)", "r²SCAN": -0.25, "LAK": -0.25}, {"member": "cell 4, site 93, Ga 38 (3 O)", "r²SCAN": -0.02, "LAK": -0.01, "HSE06": -0.02}, {"r²SCAN": -0.14, "LAK": -0.17, "HSE06": -0.18}, {"LAK": 0.11, "HSE06": 0.11}, {"member": "cell 5, site 151, Ga 42 (3 O)", "note": "Its form leaves a lasting rearrangement of the film.", "r²SCAN": -0.35, "LAK": -0.31}, {"member": "cell 5, site 92, Ga 34 (3 O)", "r²SCAN": 0.16, "LAK": 0.14, "HSE06": 0.16}, {"member": "cell 5, site 98, Ga 32 (3 O)", "note": "Its form relaxes to another structure in HSE06.", "LAK": -0.4}, {"HSE06": -0.76}, {"member": "cell 7, site 102, Ga 29 (3 O)", "HSE06": -0.75}, {"member": "cell 7, site 142, Ga 37 (3 O)", "LAK": -0.37, "HSE06": -0.38}, {"member": "cell 7, site 142, Ga 41 (3 O)", "r²SCAN": -0.48, "LAK": -0.51, "HSE06": -0.53}, {"member": "cell 7, site 77, Ga 36 (3 O)", "r²SCAN": 0.04, "LAK": 0.02, "HSE06": 0.04}, {"member": "cell 8, site 141, Ga 33 (3 O)", "LAK": -0.4}, {"member": "cell 8, site 141, Ga 46 (3 O)", "r²SCAN": -0.23, "LAK": -0.22, "HSE06": -0.24}, {"member": "cell 8, site 75, Ga 25 (3 O)", "r²SCAN": -0.52, "LAK": -0.51, "HSE06": -0.56}, {"member": "cell 8, site 75, Ga 28 (3 O)", "r²SCAN": -0.41}, {"member": "cell 8, site 78, Ga 43 (3 O)", "note": "Its form leaves a lasting rearrangement of the film."}]}, {"quantity": "the O 1s shift of the most changed O within 4 Å at charge 0, with the hole, in eV", "methods_and_checks": ["Plane-wave PAW DFT in VASP 6.6.1, with the potentials In_d, Ga_d_GW, Zn, O and H, at 450 eV, in a periodic amorphous cell of about 72 metal atoms, made self-consistent at the one k-point (¼, ¼, ¼). Each run begins with a rough one in PBEsol, which in a charged cell gives a BRMIX warning, as it starts from neutral atoms. Every run is a single point at a structure that r²SCAN relaxed in our DFT code, in a cell that a learned potential had quenched. A defect's structure is a minimum from a search about one site. It needn't be the lowest there, nor its charge the stable one. The cell has one defect for about 100 O, and a uniform background cancels any charge. Its O are matched to the perfect film's by the least movement, which also names any vacant site, and a distance from the defect is from the nearest of that site and its H. r²SCAN and LAK are meta-GGAs, and HSE06 is a screened hybrid. A shift is a core electron's binding energy, as XPS sees it, less its element's mean in the perfect cell. An initial-state shift has no hole, and is that of the depth of r²SCAN's 1s level, for the metals too. A shift with the hole comes from the cost in total energy of taking an electron from one atom's O 1s, In 3d, Ga 2p or Zn 2p shell and out of the cell, while the valence electrons relax, without spin, and the atoms and the other core electrons are held. That cost less the 1s level's depth is set against its mean over eight O, or two atoms of that metal, drawn at random from the perfect cell, and the difference is added to the initial-state shift. A defect's cell is aligned with the perfect one on the levels of the half of the atoms that lie furthest from the defect. The atoms described are any hydroxyl's O, the nearest metal to any H on metal and, where electrons are trapped, the nearby metal or pair of metals whose spheres gain most s electrons in r²SCAN. Beside an H, those must also match the metals that hold the electrons in our DFT code. If that leaves no O or no metal, the most changed one is added, which is that within 4 Å whose 1s level the defect moves most, up or down. In, Ga and Zn count as bonded to O within 2.65, 2.35 and 2.5 Å, and to H within 2.45, 2.2 and 2.25, and H to O within 1.3. An initial-state shift can have the wrong sign beside a defect: in our first 450 or so defects, r²SCAN's hole added 0.4 to 1.0 eV at a hydroxyl, and took 0.3 to 1.0 eV from a metal with trapped electrons, 0.2 ± 0.1 from a hydride's metal and 0.1 ± 0.2 from an O beside a vacancy. Beside a charged defect that was alone, with no free carriers, the shifts would be roughly 0.2 eV higher for each positive charge and lower for each negative one, which can be 100% of them, and that isn't added. The few drawn atoms leave the zero of the shifts with a hole unsure by about 0.04 eV, or 8% of a shift of 0.5 eV. In five defects' cells, a cutoff of 600 eV or four k-points moved r²SCAN's shifts by at most 0.01 eV, or 2% of their mean size. Between gases, such shifts were within about 5% of those of PySCF with all electrons, though each metal had only two or three gases. No larger cell was tried, and no second code has repeated a film. Against hydroxyls' measured O 1s shifts in eight crystalline hydroxides and oxyhydroxides, r²SCAN's were 14% (0.16 eV) off on average, mostly too small, which passes our bar of 25%. LAK's and HSE06's were 12% off. In amorphous InGaZnO₄, ZnGa₂O₄ and ZnAl₂O₄, seven separations of O 1s from a metal's line, less the same in that metal's own oxide, were 92% (0.23 eV) off in r²SCAN, which misses that bar, though the sources themselves scatter by 0.1 to 0.3 eV. The shifts of metal–metal bonds in GaSe and InSe had the right sign and were 33% too small, but are too few for a test. No shift at a vacancy or a hydride was checked."], "members": [{"member": "cell 1, site 110, O 138 (InGaZn)"}, {"member": "cell 1, site 125, O 136 (InGa2)", "r²SCAN": 0.03, "LAK": 0.05, "HSE06": 0.04}, {"r²SCAN": -0.07, "LAK": -0.08, "HSE06": -0.09}, {"member": "cell 1, site 167, O 122 (InGaZn)", "r²SCAN": -0.11}, {"member": "cell 2, site 101, O 133 (InGaZn)", "r²SCAN": -0.3, "LAK": -0.32, "HSE06": -0.32}, {"member": "cell 2, site 117, O 74 (Ga2Zn2)"}, {"member": "cell 2, site 87, O 102 (In2Zn2)", "r²SCAN": -0.2, "LAK": -0.25, "HSE06": -0.24}, {"member": "cell 2, site 98, O 118 (Ga2Zn)", "r²SCAN": 0.56, "LAK": 0.57, "HSE06": 0.57}, {"member": "cell 3, site 140, O 133 (Ga3)", "LAK": 0.48, "HSE06": 0.48}, {"member": "cell 3, site 144, O 147 (InGa2)", "note": "Its form lies over another that a wider search found at its site.", "r²SCAN": -0.16, "LAK": -0.15, "HSE06": -0.16}, {"member": "cell 3, site 144, from a later search, O 147 (InGa2)", "note": "Its form leaves a lasting rearrangement of the film.", "r²SCAN": -0.52, "LAK": -0.52, "HSE06": -0.53}, {"member": "cell 3, site 156, O 76 (InGa2)", "r²SCAN": 0.66}, {"member": "cell 3, site 79, O 80 (InZn3)", "r²SCAN": 0.05, "LAK": 0.0, "HSE06": 0.0}, {"member": "cell 4, site 124, O 78 (In2Ga)", "r²SCAN": -0.21, "LAK": -0.2, "HSE06": -0.21}, {"r²SCAN": 0.59, "LAK": 0.57, "HSE06": 0.6}, {"member": "cell 4, site 93, O 124 (GaZn2)", "r²SCAN": 0.51, "LAK": 0.5, "HSE06": 0.51}, {"member": "cell 4, site 95, O 104 (InZn2)", "r²SCAN": -0.7, "LAK": -0.73, "HSE06": -0.74}, {"r²SCAN": 0.91, "LAK": 0.9, "HSE06": 0.95}, {"member": "cell 5, site 151, O 137 (In2Ga2)", "note": "Its form leaves a lasting rearrangement of the film.", "r²SCAN": -0.15}, {"member": "cell 5, site 92, O 112 (In2Ga)", "r²SCAN": 0.08, "LAK": 0.11}, {"note": "Its form relaxes to another structure in HSE06."}, {"member": "cell 6, site 143, O 93 (GaZn2)", "r²SCAN": 0.4, "HSE06": 0.38}, {"HSE06": 0.5}, {"member": "cell 6, site 162, O 89 (GaZn2)", "r²SCAN": 0.86, "LAK": 0.84, "HSE06": 0.87}, {"member": "cell 6, site 94, O 88 (InGa2Zn)", "r²SCAN": -0.03, "LAK": -0.05, "HSE06": -0.04}, {"member": "cell 7, site 102, O 107 (InGaZn)", "r²SCAN": -0.76, "LAK": -0.81, "HSE06": -0.81}, {"member": "cell 7, site 142, O 106 (InGaZn)", "r²SCAN": -0.57, "LAK": -0.6}, {"member": "cell 7, site 77, O 119 (GaZn3)", "HSE06": 0.37}, {"member": "cell 8, site 117, O 141 (InZn3)", "LAK": 0.09}, {"member": "cell 8, site 141, O 95 (In2Zn)", "r²SCAN": -0.21, "LAK": -0.2, "HSE06": -0.22}, {"member": "cell 8, site 75, O 138 (InGaZn)", "LAK": -0.48, "HSE06": -0.51}, {"member": "cell 8, site 78, O 83 (InGaZn)", "note": "Its form leaves a lasting rearrangement of the film.", "r²SCAN": -0.05, "LAK": -0.05, "HSE06": -0.07}]}, {"quantity": "the O 1s shift of the most changed O within 4 Å at charge +2, with the hole, in eV", "methods_and_checks": ["Plane-wave PAW DFT in VASP 6.6.1, with the potentials In_d, Ga_d_GW, Zn, O and H, at 450 eV, in a periodic amorphous cell of about 72 metal atoms, made self-consistent at the one k-point (¼, ¼, ¼). Each run begins with a rough one in PBEsol, which in a charged cell gives a BRMIX warning, as it starts from neutral atoms. Every run is a single point at a structure that r²SCAN relaxed in our DFT code, in a cell that a learned potential had quenched. A defect's structure is a minimum from a search about one site. It needn't be the lowest there, nor its charge the stable one. The cell has one defect for about 100 O, and a uniform background cancels any charge. Its O are matched to the perfect film's by the least movement, which also names any vacant site, and a distance from the defect is from the nearest of that site and its H. r²SCAN and LAK are meta-GGAs, and HSE06 is a screened hybrid. A shift is a core electron's binding energy, as XPS sees it, less its element's mean in the perfect cell. An initial-state shift has no hole, and is that of the depth of r²SCAN's 1s level, for the metals too. A shift with the hole comes from the cost in total energy of taking an electron from one atom's O 1s, In 3d, Ga 2p or Zn 2p shell and out of the cell, while the valence electrons relax, without spin, and the atoms and the other core electrons are held. That cost less the 1s level's depth is set against its mean over eight O, or two atoms of that metal, drawn at random from the perfect cell, and the difference is added to the initial-state shift. A defect's cell is aligned with the perfect one on the levels of the half of the atoms that lie furthest from the defect. The atoms described are any hydroxyl's O, the nearest metal to any H on metal and, where electrons are trapped, the nearby metal or pair of metals whose spheres gain most s electrons in r²SCAN. Beside an H, those must also match the metals that hold the electrons in our DFT code. If that leaves no O or no metal, the most changed one is added, which is that within 4 Å whose 1s level the defect moves most, up or down. In, Ga and Zn count as bonded to O within 2.65, 2.35 and 2.5 Å, and to H within 2.45, 2.2 and 2.25, and H to O within 1.3. An initial-state shift can have the wrong sign beside a defect: in our first 450 or so defects, r²SCAN's hole added 0.4 to 1.0 eV at a hydroxyl, and took 0.3 to 1.0 eV from a metal with trapped electrons, 0.2 ± 0.1 from a hydride's metal and 0.1 ± 0.2 from an O beside a vacancy. Beside a charged defect that was alone, with no free carriers, the shifts would be roughly 0.2 eV higher for each positive charge and lower for each negative one, which can be 100% of them, and that isn't added. The few drawn atoms leave the zero of the shifts with a hole unsure by about 0.04 eV, or 8% of a shift of 0.5 eV. In five defects' cells, a cutoff of 600 eV or four k-points moved r²SCAN's shifts by at most 0.01 eV, or 2% of their mean size. Between gases, such shifts were within about 5% of those of PySCF with all electrons, though each metal had only two or three gases. No larger cell was tried, and no second code has repeated a film. Against hydroxyls' measured O 1s shifts in eight crystalline hydroxides and oxyhydroxides, r²SCAN's were 14% (0.16 eV) off on average, mostly too small, which passes our bar of 25%. LAK's and HSE06's were 12% off. In amorphous InGaZnO₄, ZnGa₂O₄ and ZnAl₂O₄, seven separations of O 1s from a metal's line, less the same in that metal's own oxide, were 92% (0.23 eV) off in r²SCAN, which misses that bar, though the sources themselves scatter by 0.1 to 0.3 eV. The shifts of metal–metal bonds in GaSe and InSe had the right sign and were 33% too small, but are too few for a test. No shift at a vacancy or a hydride was checked."], "members": [{"member": "cell 1, site 110, O 142 (InGaZn)", "note": "Its form leaves a lasting rearrangement of the film.", "LAK": 0.48, "HSE06": 0.48}, {"member": "cell 1, site 125, O 156 (In2GaZn)", "note": "Its form leaves a lasting rearrangement of the film.", "r²SCAN": 0.38, "HSE06": 0.41}, {"note": "Its form lies over another that a wider search found at its site.", "r²SCAN": 0.8, "LAK": 0.8, "HSE06": 0.82}, {"note": "Its form leaves a lasting rearrangement of the film.", "LAK": -0.14, "HSE06": -0.17}, {"r²SCAN": 0.84, "LAK": 0.89, "HSE06": 0.89}, {"member": "cell 2, site 101, O 133 (InGaZn)", "note": "Its form leaves a lasting rearrangement of the film. Its form lies over another that a wider search found at its site.", "r²SCAN": -0.1, "LAK": -0.08, "HSE06": -0.08}, {"r²SCAN": 0.63}, {"member": "cell 2, site 117, O 74 (Ga2Zn2)", "note": "Its form leaves a lasting rearrangement of the film.", "r²SCAN": 0.81, "LAK": 0.8, "HSE06": 0.84}, {"member": "cell 2, site 87, O 102 (In2Zn2)", "note": "Its form leaves a lasting rearrangement of the film.", "LAK": 0.35, "HSE06": 0.35}, {"member": "cell 2, site 98, O 160 (InGaZn2)", "note": "Its form leaves a lasting rearrangement of the film.", "r²SCAN": 0.65, "LAK": 0.63, "HSE06": 0.67}, {"member": "cell 3, site 140, O 133 (Ga3)", "note": "Its form leaves a lasting rearrangement of the film.", "LAK": 0.72, "HSE06": 0.74}, {"member": "cell 3, site 144, O 119 (Ga2)", "r²SCAN": -0.54, "LAK": -0.52, "HSE06": -0.55}, {"member": "cell 3, site 156, O 103 (InGaZn)", "note": "Its form leaves a lasting rearrangement of the film.", "r²SCAN": 0.92, "LAK": 0.95, "HSE06": 1.0}, {"member": "cell 3, site 79, O 90 (In2Zn2)", "note": "Its form leaves a lasting rearrangement of the film.", "LAK": -0.15}, {"member": "cell 4, site 124, O 131 (In2Ga)", "r²SCAN": 0.76, "LAK": 0.78, "HSE06": 0.83}, {"note": "Its form leaves a lasting rearrangement of the film.", "r²SCAN": -0.3, "HSE06": -0.3}, {"member": "cell 4, site 93, O 124 (GaZn2)", "note": "Its form leaves a lasting rearrangement of the film.", "r²SCAN": 0.71, "LAK": 0.7, "HSE06": 0.71}, {"r²SCAN": 0.88, "LAK": 0.9, "HSE06": 0.96}, {"note": "Its form leaves a lasting rearrangement of the film. Its form relaxes to another structure in HSE06."}, {"member": "cell 5, site 151, O 137 (In2Ga2)", "note": "Its form leaves a lasting rearrangement of the film.", "r²SCAN": -0.01, "LAK": 0.02, "HSE06": 0.03}, {"r²SCAN": 0.29, "LAK": 0.31}, {"member": "cell 5, site 98, O 145 (In3Ga)", "r²SCAN": 0.38, "LAK": 0.41}, {"member": "cell 6, site 143, O 93 (GaZn2)", "note": "Its form leaves a lasting rearrangement of the film.", "HSE06": 0.41}, {"r²SCAN": 1.34, "LAK": 1.34, "HSE06": 1.38}, {"member": "cell 6, site 162, O 150 (In2Ga)", "note": "Its form lies over another that a wider search found at its site.", "r²SCAN": 0.76, "LAK": 0.79, "HSE06": 0.83}, {"member": "cell 6, site 94, O 121 (InGaZn)", "r²SCAN": 0.92, "LAK": 0.94, "HSE06": 0.95}, {"member": "cell 7, site 102, O 83 (In2Zn2)", "note": "Its form leaves a lasting rearrangement of the film. Its form lies over another that a wider search found at its site.", "LAK": -0.15, "HSE06": -0.14}, {"member": "cell 7, site 102, from a later search, O 83 (In2Zn)", "note": "Its form leaves a lasting rearrangement of the film.", "LAK": 0.29, "HSE06": 0.29}, {"member": "cell 7, site 142, O 136 (GaZn3)", "note": "Its form leaves a lasting rearrangement of the film.", "r²SCAN": 0.08, "LAK": 0.05, "HSE06": 0.04}, {"member": "cell 7, site 77, O 119 (Zn3)", "note": "Its form leaves a lasting rearrangement of the film. Its form relaxes to another structure in HSE06.", "r²SCAN": -0.97, "LAK": -1.01, "HSE06": -1.07}, {"member": "cell 8, site 117, O 123 (In2GaZn)", "r²SCAN": 0.56, "LAK": 0.59}, {"member": "cell 8, site 141, O 105 (Ga3)", "r²SCAN": 1.06, "LAK": 1.11, "HSE06": 1.12}, {"member": "cell 8, site 75, O 108 (GaZn2)", "r²SCAN": 0.1, "LAK": 0.09, "HSE06": 0.09}, {"member": "cell 8, site 78, O 116 (In2Zn)", "note": "Its form leaves a lasting rearrangement of the film.", "r²SCAN": 0.26, "LAK": 0.29, "HSE06": 0.3}]}, {"quantity": "the Zn 2p shift of a metal with a share of the trapped electrons at charge 0, with the hole, in eV", "methods_and_checks": ["Plane-wave PAW DFT in VASP 6.6.1, with the potentials In_d, Ga_d_GW, Zn, O and H, at 450 eV, in a periodic amorphous cell of about 72 metal atoms, made self-consistent at the one k-point (¼, ¼, ¼). Each run begins with a rough one in PBEsol, which in a charged cell gives a BRMIX warning, as it starts from neutral atoms. Every run is a single point at a structure that r²SCAN relaxed in our DFT code, in a cell that a learned potential had quenched. A defect's structure is a minimum from a search about one site. It needn't be the lowest there, nor its charge the stable one. The cell has one defect for about 100 O, and a uniform background cancels any charge. Its O are matched to the perfect film's by the least movement, which also names any vacant site, and a distance from the defect is from the nearest of that site and its H. r²SCAN and LAK are meta-GGAs, and HSE06 is a screened hybrid. A shift is a core electron's binding energy, as XPS sees it, less its element's mean in the perfect cell. An initial-state shift has no hole, and is that of the depth of r²SCAN's 1s level, for the metals too. A shift with the hole comes from the cost in total energy of taking an electron from one atom's O 1s, In 3d, Ga 2p or Zn 2p shell and out of the cell, while the valence electrons relax, without spin, and the atoms and the other core electrons are held. That cost less the 1s level's depth is set against its mean over eight O, or two atoms of that metal, drawn at random from the perfect cell, and the difference is added to the initial-state shift. A defect's cell is aligned with the perfect one on the levels of the half of the atoms that lie furthest from the defect. The atoms described are any hydroxyl's O, the nearest metal to any H on metal and, where electrons are trapped, the nearby metal or pair of metals whose spheres gain most s electrons in r²SCAN. Beside an H, those must also match the metals that hold the electrons in our DFT code. If that leaves no O or no metal, the most changed one is added, which is that within 4 Å whose 1s level the defect moves most, up or down. In, Ga and Zn count as bonded to O within 2.65, 2.35 and 2.5 Å, and to H within 2.45, 2.2 and 2.25, and H to O within 1.3. An initial-state shift can have the wrong sign beside a defect: in our first 450 or so defects, r²SCAN's hole added 0.4 to 1.0 eV at a hydroxyl, and took 0.3 to 1.0 eV from a metal with trapped electrons, 0.2 ± 0.1 from a hydride's metal and 0.1 ± 0.2 from an O beside a vacancy. Beside a charged defect that was alone, with no free carriers, the shifts would be roughly 0.2 eV higher for each positive charge and lower for each negative one, which can be 100% of them, and that isn't added. The few drawn atoms leave the zero of the shifts with a hole unsure by about 0.04 eV, or 8% of a shift of 0.5 eV. In five defects' cells, a cutoff of 600 eV or four k-points moved r²SCAN's shifts by at most 0.01 eV, or 2% of their mean size. Between gases, such shifts were within about 5% of those of PySCF with all electrons, though each metal had only two or three gases. No larger cell was tried, and no second code has repeated a film. Against hydroxyls' measured O 1s shifts in eight crystalline hydroxides and oxyhydroxides, r²SCAN's were 14% (0.16 eV) off on average, mostly too small, which passes our bar of 25%. LAK's and HSE06's were 12% off. In amorphous InGaZnO₄, ZnGa₂O₄ and ZnAl₂O₄, seven separations of O 1s from a metal's line, less the same in that metal's own oxide, were 92% (0.23 eV) off in r²SCAN, which misses that bar, though the sources themselves scatter by 0.1 to 0.3 eV. The shifts of metal–metal bonds in GaSe and InSe had the right sign and were 33% too small, but are too few for a test. No shift at a vacancy or a hydride was checked."], "members": [{"member": "cell 1, site 110, Zn 63 (3 O)", "r²SCAN": -0.14, "LAK": -0.14, "HSE06": -0.23}, {"r²SCAN": 0.41, "HSE06": 0.37}, {"member": "cell 1, site 167, Zn 51 (2 O)", "LAK": 0.41}, {"member": "cell 2, site 101, Zn 56 (3 O)", "r²SCAN": 0.09, "LAK": 0.03, "HSE06": 0.05}, {"member": "cell 3, site 140, Zn 70 (3 O)", "r²SCAN": -0.18, "LAK": -0.22, "HSE06": -0.28}, {"member": "cell 3, site 156, Zn 61 (3 O)", "LAK": 0.72, "HSE06": 0.65}, {"r²SCAN": -0.15, "LAK": -0.19, "HSE06": -0.2}, {"member": "cell 4, site 95, Zn 67 (2 O)", "r²SCAN": 0.2, "LAK": 0.19, "HSE06": 0.18}, {"member": "cell 5, site 151, Zn 70 (3 O)", "note": "Its form leaves a lasting rearrangement of the film.", "r²SCAN": -0.48, "LAK": -0.55, "HSE06": -0.54}, {"member": "cell 5, site 98, Zn 48 (3 O)", "note": "Its form relaxes to another structure in HSE06."}, {"member": "cell 6, site 143, Zn 52 (2 O)", "HSE06": 0.41}, {"member": "cell 7, site 102, Zn 49 (2 O)", "r²SCAN": 0.16, "HSE06": 0.07}, {"LAK": 0.6, "HSE06": 0.6}, {"member": "cell 8, site 78, Zn 64 (3 O)", "note": "Its form leaves a lasting rearrangement of the film.", "r²SCAN": -0.01, "LAK": -0.03, "HSE06": -0.08}]}, {"quantity": "the Zn 2p shift of the most changed metal within 4 Å at charge +2, with the hole, in eV", "methods_and_checks": ["Plane-wave PAW DFT in VASP 6.6.1, with the potentials In_d, Ga_d_GW, Zn, O and H, at 450 eV, in a periodic amorphous cell of about 72 metal atoms, made self-consistent at the one k-point (¼, ¼, ¼). Each run begins with a rough one in PBEsol, which in a charged cell gives a BRMIX warning, as it starts from neutral atoms. Every run is a single point at a structure that r²SCAN relaxed in our DFT code, in a cell that a learned potential had quenched. A defect's structure is a minimum from a search about one site. It needn't be the lowest there, nor its charge the stable one. The cell has one defect for about 100 O, and a uniform background cancels any charge. Its O are matched to the perfect film's by the least movement, which also names any vacant site, and a distance from the defect is from the nearest of that site and its H. r²SCAN and LAK are meta-GGAs, and HSE06 is a screened hybrid. A shift is a core electron's binding energy, as XPS sees it, less its element's mean in the perfect cell. An initial-state shift has no hole, and is that of the depth of r²SCAN's 1s level, for the metals too. A shift with the hole comes from the cost in total energy of taking an electron from one atom's O 1s, In 3d, Ga 2p or Zn 2p shell and out of the cell, while the valence electrons relax, without spin, and the atoms and the other core electrons are held. That cost less the 1s level's depth is set against its mean over eight O, or two atoms of that metal, drawn at random from the perfect cell, and the difference is added to the initial-state shift. A defect's cell is aligned with the perfect one on the levels of the half of the atoms that lie furthest from the defect. The atoms described are any hydroxyl's O, the nearest metal to any H on metal and, where electrons are trapped, the nearby metal or pair of metals whose spheres gain most s electrons in r²SCAN. Beside an H, those must also match the metals that hold the electrons in our DFT code. If that leaves no O or no metal, the most changed one is added, which is that within 4 Å whose 1s level the defect moves most, up or down. In, Ga and Zn count as bonded to O within 2.65, 2.35 and 2.5 Å, and to H within 2.45, 2.2 and 2.25, and H to O within 1.3. An initial-state shift can have the wrong sign beside a defect: in our first 450 or so defects, r²SCAN's hole added 0.4 to 1.0 eV at a hydroxyl, and took 0.3 to 1.0 eV from a metal with trapped electrons, 0.2 ± 0.1 from a hydride's metal and 0.1 ± 0.2 from an O beside a vacancy. Beside a charged defect that was alone, with no free carriers, the shifts would be roughly 0.2 eV higher for each positive charge and lower for each negative one, which can be 100% of them, and that isn't added. The few drawn atoms leave the zero of the shifts with a hole unsure by about 0.04 eV, or 8% of a shift of 0.5 eV. In five defects' cells, a cutoff of 600 eV or four k-points moved r²SCAN's shifts by at most 0.01 eV, or 2% of their mean size. Between gases, such shifts were within about 5% of those of PySCF with all electrons, though each metal had only two or three gases. No larger cell was tried, and no second code has repeated a film. Against hydroxyls' measured O 1s shifts in eight crystalline hydroxides and oxyhydroxides, r²SCAN's were 14% (0.16 eV) off on average, mostly too small, which passes our bar of 25%. LAK's and HSE06's were 12% off. In amorphous InGaZnO₄, ZnGa₂O₄ and ZnAl₂O₄, seven separations of O 1s from a metal's line, less the same in that metal's own oxide, were 92% (0.23 eV) off in r²SCAN, which misses that bar, though the sources themselves scatter by 0.1 to 0.3 eV. The shifts of metal–metal bonds in GaSe and InSe had the right sign and were 33% too small, but are too few for a test. No shift at a vacancy or a hydride was checked."], "members": [{"member": "cell 1, site 110, Zn 63 (3 O)", "note": "Its form leaves a lasting rearrangement of the film.", "r²SCAN": 0.77, "LAK": 0.75, "HSE06": 0.82}, {"member": "cell 1, site 125, Zn 56 (3 O)", "note": "Its form leaves a lasting rearrangement of the film.", "r²SCAN": 1.28, "LAK": 1.29, "HSE06": 1.35}, {"note": "Its form lies over another that a wider search found at its site.", "r²SCAN": 0.52, "LAK": 0.57, "HSE06": 0.54}, {"member": "cell 1, site 167, Zn 51 (4 O)", "r²SCAN": 1.08, "LAK": 1.13, "HSE06": 1.12}, {"member": "cell 2, site 101, from a later search, Zn 71 (3 O)", "r²SCAN": 0.87, "LAK": 0.87, "HSE06": 0.91}, {"member": "cell 2, site 117, Zn 65 (4 O)", "note": "Its form leaves a lasting rearrangement of the film.", "r²SCAN": 0.82, "LAK": 0.8, "HSE06": 0.86}, {"member": "cell 2, site 87, Zn 63 (4 O)", "note": "Its form leaves a lasting rearrangement of the film.", "LAK": 0.11, "HSE06": 0.14}, {"member": "cell 2, site 98, Zn 49 (3 O)", "note": "Its form leaves a lasting rearrangement of the film.", "r²SCAN": 0.82, "LAK": 0.76, "HSE06": 0.87}, {"member": "cell 3, site 144, Zn 54 (4 O)", "r²SCAN": 0.03, "LAK": 0.04, "HSE06": 0.01}, {"member": "cell 3, site 156, Zn 61 (4 O)", "note": "Its form leaves a lasting rearrangement of the film.", "r²SCAN": 0.84, "LAK": 0.9, "HSE06": 0.88}, {"member": "cell 3, site 79, Zn 56 (4 O)", "note": "Its form leaves a lasting rearrangement of the film.", "r²SCAN": -0.73, "LAK": -0.75, "HSE06": -0.8}, {"member": "cell 4, site 124, Zn 51 (4 O)", "r²SCAN": 0.65, "HSE06": 0.71}, {"note": "Its form leaves a lasting rearrangement of the film."}, {"member": "cell 4, site 93, Zn 48 (3 O)", "note": "Its form leaves a lasting rearrangement of the film.", "r²SCAN": 1.17, "LAK": 1.17, "HSE06": 1.24}, {"note": "Its form leaves a lasting rearrangement of the film. Its form relaxes to another structure in HSE06."}, {"member": "cell 5, site 151, Zn 70 (3 O)", "note": "Its form leaves a lasting rearrangement of the film.", "r²SCAN": 0.51, "HSE06": 0.57}, {"member": "cell 5, site 98, Zn 48 (3 O)", "r²SCAN": 0.24, "LAK": 0.24, "HSE06": 0.24}, {"member": "cell 6, site 143, Zn 64 (3 O)", "note": "Its form leaves a lasting rearrangement of the film.", "r²SCAN": 0.38}, {"member": "cell 6, site 162, Zn 57 (3 O)", "note": "Its form lies over another that a wider search found at its site.", "r²SCAN": 1.24, "LAK": 1.18, "HSE06": 1.32}, {"member": "cell 6, site 94, Zn 68 (3 O)", "r²SCAN": 0.81, "LAK": 0.76, "HSE06": 0.83}, {"member": "cell 7, site 142, Zn 58 (3 O)", "note": "Its form leaves a lasting rearrangement of the film.", "r²SCAN": 0.92, "LAK": 0.92, "HSE06": 0.92}]}, {"quantity": "the Ga 2p shift of the most changed metal within 4 Å at charge +2, with the hole, in eV", "methods_and_checks": ["Plane-wave PAW DFT in VASP 6.6.1, with the potentials In_d, Ga_d_GW, Zn, O and H, at 450 eV, in a periodic amorphous cell of about 72 metal atoms, made self-consistent at the one k-point (¼, ¼, ¼). Each run begins with a rough one in PBEsol, which in a charged cell gives a BRMIX warning, as it starts from neutral atoms. Every run is a single point at a structure that r²SCAN relaxed in our DFT code, in a cell that a learned potential had quenched. A defect's structure is a minimum from a search about one site. It needn't be the lowest there, nor its charge the stable one. The cell has one defect for about 100 O, and a uniform background cancels any charge. Its O are matched to the perfect film's by the least movement, which also names any vacant site, and a distance from the defect is from the nearest of that site and its H. r²SCAN and LAK are meta-GGAs, and HSE06 is a screened hybrid. A shift is a core electron's binding energy, as XPS sees it, less its element's mean in the perfect cell. An initial-state shift has no hole, and is that of the depth of r²SCAN's 1s level, for the metals too. A shift with the hole comes from the cost in total energy of taking an electron from one atom's O 1s, In 3d, Ga 2p or Zn 2p shell and out of the cell, while the valence electrons relax, without spin, and the atoms and the other core electrons are held. That cost less the 1s level's depth is set against its mean over eight O, or two atoms of that metal, drawn at random from the perfect cell, and the difference is added to the initial-state shift. A defect's cell is aligned with the perfect one on the levels of the half of the atoms that lie furthest from the defect. The atoms described are any hydroxyl's O, the nearest metal to any H on metal and, where electrons are trapped, the nearby metal or pair of metals whose spheres gain most s electrons in r²SCAN. Beside an H, those must also match the metals that hold the electrons in our DFT code. If that leaves no O or no metal, the most changed one is added, which is that within 4 Å whose 1s level the defect moves most, up or down. In, Ga and Zn count as bonded to O within 2.65, 2.35 and 2.5 Å, and to H within 2.45, 2.2 and 2.25, and H to O within 1.3. An initial-state shift can have the wrong sign beside a defect: in our first 450 or so defects, r²SCAN's hole added 0.4 to 1.0 eV at a hydroxyl, and took 0.3 to 1.0 eV from a metal with trapped electrons, 0.2 ± 0.1 from a hydride's metal and 0.1 ± 0.2 from an O beside a vacancy. Beside a charged defect that was alone, with no free carriers, the shifts would be roughly 0.2 eV higher for each positive charge and lower for each negative one, which can be 100% of them, and that isn't added. The few drawn atoms leave the zero of the shifts with a hole unsure by about 0.04 eV, or 8% of a shift of 0.5 eV. In five defects' cells, a cutoff of 600 eV or four k-points moved r²SCAN's shifts by at most 0.01 eV, or 2% of their mean size. Between gases, such shifts were within about 5% of those of PySCF with all electrons, though each metal had only two or three gases. No larger cell was tried, and no second code has repeated a film. Against hydroxyls' measured O 1s shifts in eight crystalline hydroxides and oxyhydroxides, r²SCAN's were 14% (0.16 eV) off on average, mostly too small, which passes our bar of 25%. LAK's and HSE06's were 12% off. In amorphous InGaZnO₄, ZnGa₂O₄ and ZnAl₂O₄, seven separations of O 1s from a metal's line, less the same in that metal's own oxide, were 92% (0.23 eV) off in r²SCAN, which misses that bar, though the sources themselves scatter by 0.1 to 0.3 eV. The shifts of metal–metal bonds in GaSe and InSe had the right sign and were 33% too small, but are too few for a test. No shift at a vacancy or a hydride was checked."], "members": [{"note": "Its form leaves a lasting rearrangement of the film.", "r²SCAN": -0.35, "LAK": -0.38}, {"member": "cell 3, site 140, Ga 46 (4 O)", "note": "Its form leaves a lasting rearrangement of the film.", "LAK": 0.38, "HSE06": 0.4}, {"r²SCAN": 1.62, "LAK": 1.6, "HSE06": 1.79}, {"member": "cell 7, site 102, Ga 29 (4 O)", "note": "Its form leaves a lasting rearrangement of the film. Its form lies over another that a wider search found at its site.", "r²SCAN": -0.56, "LAK": -0.57, "HSE06": -0.59}, {"member": "cell 8, site 117, Ga 29 (4 O)", "r²SCAN": 0.63, "HSE06": 0.66}, {"member": "cell 8, site 141, Ga 38 (4 O)", "r²SCAN": 0.85, "LAK": 0.88, "HSE06": 0.91}, {"member": "cell 8, site 75, Ga 25 (3 O)", "r²SCAN": 0.93, "LAK": 0.92, "HSE06": 1.07}, {"member": "cell 8, site 78, Ga 36 (4 O)", "note": "Its form leaves a lasting rearrangement of the film.", "r²SCAN": 0.48, "LAK": 0.52, "HSE06": 0.5}]}, {"quantity": "the In 3d shift of the most changed metal within 4 Å at charge +2, with the hole, in eV", "methods_and_checks": ["Plane-wave PAW DFT in VASP 6.6.1, with the potentials In_d, Ga_d_GW, Zn, O and H, at 450 eV, in a periodic amorphous cell of about 72 metal atoms, made self-consistent at the one k-point (¼, ¼, ¼). Each run begins with a rough one in PBEsol, which in a charged cell gives a BRMIX warning, as it starts from neutral atoms. Every run is a single point at a structure that r²SCAN relaxed in our DFT code, in a cell that a learned potential had quenched. A defect's structure is a minimum from a search about one site. It needn't be the lowest there, nor its charge the stable one. The cell has one defect for about 100 O, and a uniform background cancels any charge. Its O are matched to the perfect film's by the least movement, which also names any vacant site, and a distance from the defect is from the nearest of that site and its H. r²SCAN and LAK are meta-GGAs, and HSE06 is a screened hybrid. A shift is a core electron's binding energy, as XPS sees it, less its element's mean in the perfect cell. An initial-state shift has no hole, and is that of the depth of r²SCAN's 1s level, for the metals too. A shift with the hole comes from the cost in total energy of taking an electron from one atom's O 1s, In 3d, Ga 2p or Zn 2p shell and out of the cell, while the valence electrons relax, without spin, and the atoms and the other core electrons are held. That cost less the 1s level's depth is set against its mean over eight O, or two atoms of that metal, drawn at random from the perfect cell, and the difference is added to the initial-state shift. A defect's cell is aligned with the perfect one on the levels of the half of the atoms that lie furthest from the defect. The atoms described are any hydroxyl's O, the nearest metal to any H on metal and, where electrons are trapped, the nearby metal or pair of metals whose spheres gain most s electrons in r²SCAN. Beside an H, those must also match the metals that hold the electrons in our DFT code. If that leaves no O or no metal, the most changed one is added, which is that within 4 Å whose 1s level the defect moves most, up or down. In, Ga and Zn count as bonded to O within 2.65, 2.35 and 2.5 Å, and to H within 2.45, 2.2 and 2.25, and H to O within 1.3. An initial-state shift can have the wrong sign beside a defect: in our first 450 or so defects, r²SCAN's hole added 0.4 to 1.0 eV at a hydroxyl, and took 0.3 to 1.0 eV from a metal with trapped electrons, 0.2 ± 0.1 from a hydride's metal and 0.1 ± 0.2 from an O beside a vacancy. Beside a charged defect that was alone, with no free carriers, the shifts would be roughly 0.2 eV higher for each positive charge and lower for each negative one, which can be 100% of them, and that isn't added. The few drawn atoms leave the zero of the shifts with a hole unsure by about 0.04 eV, or 8% of a shift of 0.5 eV. In five defects' cells, a cutoff of 600 eV or four k-points moved r²SCAN's shifts by at most 0.01 eV, or 2% of their mean size. Between gases, such shifts were within about 5% of those of PySCF with all electrons, though each metal had only two or three gases. No larger cell was tried, and no second code has repeated a film. Against hydroxyls' measured O 1s shifts in eight crystalline hydroxides and oxyhydroxides, r²SCAN's were 14% (0.16 eV) off on average, mostly too small, which passes our bar of 25%. LAK's and HSE06's were 12% off. In amorphous InGaZnO₄, ZnGa₂O₄ and ZnAl₂O₄, seven separations of O 1s from a metal's line, less the same in that metal's own oxide, were 92% (0.23 eV) off in r²SCAN, which misses that bar, though the sources themselves scatter by 0.1 to 0.3 eV. The shifts of metal–metal bonds in GaSe and InSe had the right sign and were 33% too small, but are too few for a test. No shift at a vacancy or a hydride was checked."], "members": [{"member": "cell 2, site 101, In 13 (4 O)", "note": "Its form leaves a lasting rearrangement of the film. Its form lies over another that a wider search found at its site.", "r²SCAN": 0.57, "LAK": 0.55, "HSE06": 0.63}, {"member": "cell 4, site 95, In 8 (4 O)", "r²SCAN": 1.18, "LAK": 1.17, "HSE06": 1.33}, {"member": "cell 5, site 92, In 3 (5 O)", "r²SCAN": 0.85, "LAK": 0.86, "HSE06": 0.95}, {"member": "cell 7, site 102, from a later search, In 12 (4 O)", "note": "Its form leaves a lasting rearrangement of the film.", "r²SCAN": 0.38, "LAK": 0.35}, {"LAK": 0.31}, {"member": "cell 7, site 77, In 18 (6 O)", "note": "Its form leaves a lasting rearrangement of the film. Its form relaxes to another structure in HSE06."}]}, {"quantity": "the In 3d shift of a metal with a share of the trapped electrons at charge 0, with the hole, in eV", "methods_and_checks": ["Plane-wave PAW DFT in VASP 6.6.1, with the potentials In_d, Ga_d_GW, Zn, O and H, at 450 eV, in a periodic amorphous cell of about 72 metal atoms, made self-consistent at the one k-point (¼, ¼, ¼). Each run begins with a rough one in PBEsol, which in a charged cell gives a BRMIX warning, as it starts from neutral atoms. Every run is a single point at a structure that r²SCAN relaxed in our DFT code, in a cell that a learned potential had quenched. A defect's structure is a minimum from a search about one site. It needn't be the lowest there, nor its charge the stable one. The cell has one defect for about 100 O, and a uniform background cancels any charge. Its O are matched to the perfect film's by the least movement, which also names any vacant site, and a distance from the defect is from the nearest of that site and its H. r²SCAN and LAK are meta-GGAs, and HSE06 is a screened hybrid. A shift is a core electron's binding energy, as XPS sees it, less its element's mean in the perfect cell. An initial-state shift has no hole, and is that of the depth of r²SCAN's 1s level, for the metals too. A shift with the hole comes from the cost in total energy of taking an electron from one atom's O 1s, In 3d, Ga 2p or Zn 2p shell and out of the cell, while the valence electrons relax, without spin, and the atoms and the other core electrons are held. That cost less the 1s level's depth is set against its mean over eight O, or two atoms of that metal, drawn at random from the perfect cell, and the difference is added to the initial-state shift. A defect's cell is aligned with the perfect one on the levels of the half of the atoms that lie furthest from the defect. The atoms described are any hydroxyl's O, the nearest metal to any H on metal and, where electrons are trapped, the nearby metal or pair of metals whose spheres gain most s electrons in r²SCAN. Beside an H, those must also match the metals that hold the electrons in our DFT code. If that leaves no O or no metal, the most changed one is added, which is that within 4 Å whose 1s level the defect moves most, up or down. In, Ga and Zn count as bonded to O within 2.65, 2.35 and 2.5 Å, and to H within 2.45, 2.2 and 2.25, and H to O within 1.3. An initial-state shift can have the wrong sign beside a defect: in our first 450 or so defects, r²SCAN's hole added 0.4 to 1.0 eV at a hydroxyl, and took 0.3 to 1.0 eV from a metal with trapped electrons, 0.2 ± 0.1 from a hydride's metal and 0.1 ± 0.2 from an O beside a vacancy. Beside a charged defect that was alone, with no free carriers, the shifts would be roughly 0.2 eV higher for each positive charge and lower for each negative one, which can be 100% of them, and that isn't added. The few drawn atoms leave the zero of the shifts with a hole unsure by about 0.04 eV, or 8% of a shift of 0.5 eV. In five defects' cells, a cutoff of 600 eV or four k-points moved r²SCAN's shifts by at most 0.01 eV, or 2% of their mean size. Between gases, such shifts were within about 5% of those of PySCF with all electrons, though each metal had only two or three gases. No larger cell was tried, and no second code has repeated a film. Against hydroxyls' measured O 1s shifts in eight crystalline hydroxides and oxyhydroxides, r²SCAN's were 14% (0.16 eV) off on average, mostly too small, which passes our bar of 25%. LAK's and HSE06's were 12% off. In amorphous InGaZnO₄, ZnGa₂O₄ and ZnAl₂O₄, seven separations of O 1s from a metal's line, less the same in that metal's own oxide, were 92% (0.23 eV) off in r²SCAN, which misses that bar, though the sources themselves scatter by 0.1 to 0.3 eV. The shifts of metal–metal bonds in GaSe and InSe had the right sign and were 33% too small, but are too few for a test. No shift at a vacancy or a hydride was checked."], "members": [{"member": "cell 2, site 117, In 7 (4 O)", "r²SCAN": -0.7, "LAK": -0.72, "HSE06": -0.79}, {"member": "cell 2, site 87, In 0 (4 O)", "r²SCAN": -0.28}, {"member": "cell 2, site 87, In 1 (4 O)", "r²SCAN": 0.08, "HSE06": 0.04}, {"member": "cell 2, site 98, In 11 (4 O)", "r²SCAN": 0.2, "LAK": 0.22, "HSE06": 0.14}, {"member": "cell 3, site 144, In 19 (2 O)", "note": "Its form lies over another that a wider search found at its site.", "LAK": 0.7, "HSE06": 0.8}, {"member": "cell 3, site 144, from a later search, In 19 (3 O)", "note": "Its form leaves a lasting rearrangement of the film.", "HSE06": 0.5}, {"member": "cell 3, site 144, from a later search, In 20 (4 O)", "note": "Its form leaves a lasting rearrangement of the film.", "r²SCAN": 0.26, "LAK": 0.23, "HSE06": 0.3}, {"member": "cell 3, site 79, In 1 (3 O)", "r²SCAN": -0.21, "HSE06": -0.19}, {"member": "cell 3, site 79, In 11 (3 O)", "r²SCAN": -0.28, "LAK": -0.31, "HSE06": -0.28}, {"member": "cell 4, site 124, In 1 (3 O)", "r²SCAN": 0.04, "LAK": 0.09, "HSE06": 0.03}, {"member": "cell 4, site 95, In 8 (4 O)", "r²SCAN": -0.37}, {"member": "cell 5, site 92, In 3 (4 O)", "r²SCAN": 0.02, "LAK": 0.02, "HSE06": 0.01}, {"member": "cell 6, site 143, In 2 (3 O)", "r²SCAN": -0.51, "LAK": -0.55, "HSE06": -0.57}, {"member": "cell 6, site 162, In 1 (3 O)", "r²SCAN": -0.19, "LAK": -0.17}, {"member": "cell 6, site 94, In 14 (4 O)", "r²SCAN": -0.54, "LAK": -0.56}, {"member": "cell 6, site 94, In 6 (4 O)", "r²SCAN": -0.63, "HSE06": -0.7}, {"r²SCAN": 0.09, "LAK": 0.08, "HSE06": 0.06}, {"member": "cell 7, site 77, In 6 (3 O)", "r²SCAN": 0.06, "LAK": 0.07, "HSE06": 0.05}, {"member": "cell 8, site 117, In 4 (3 O)", "r²SCAN": -0.06, "LAK": -0.04, "HSE06": -0.08}]}]}